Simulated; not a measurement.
{"material": "amorphous Nb₆₆Ta₁₃Zn₈Te₁₃ oxide", "family": "optical oxide films and glasses", "design": {"base": "Nb", "second": "Te", "second_percent": 13, "third": "Zn", "third_percent": 8, "fourth": "Ta", "fourth_percent": 13}, "nominal_atomic_percent": {"Nb": 19.91, "O": 69.83, "Ta": 3.92, "Te": 3.92, "Zn": 2.41}, "method": "One cell of this glass, which learned potentials quenched from the melt and DFT then relaxed. One cell's values scatter about the glass's. Springs kept the hot anions from pairing. So fast a quench leaves more disorder than a real glass has, and the composition may really crystallise or unmix. VASP then calculated the cells in r²SCAN+rVV10 at one k-point, without spin. A cell counts as relaxed if no force is over 0.15 eV/Å. A learned potential proposes how the ions follow a strain or a field, and directions in which it slides are pinned. That can leave one cell's modulus a fifth too high. The moduli are Voigt's averages, an upper bound. Neighbours are counted within 1.32 times the cation's usual distance to its three nearest anions, and their means are over the cations. The mean bond length averages each kind of bond's median. The formation energy is from the elements' crystals and molecules, whose runs had their own cutoff and k-meshes, with no correction. The electrons' responses are plain r²SCAN's. The spectrum is of independent electrons on a finer mesh, with the empty bands raised by HSE06's shift. Tauc's line is fitted where α is 30,000 to 200,000 per cm, and no gap is given where it ends well below the cells' lowest transitions. The index is at 633 nm, from ε∞ in a finite field, with that spectrum's dispersion.", "check_against_measurements": {"summary": "Against measurements on dense films and bulk glasses of oxides and oxynitrides, this method's mean error, and its root-mean-square error in a change, were: density 1% low and 5% (45 cases); Young's modulus 18% low and 21% (29 cases); index 1% high and 3% (34 cases); dielectric constant κ 3% low and 37% (76 cases); Tauc gap 13% low and 23% (31 cases, and 1 with no value). Over amorphous materials of all sorts, they were 1% high and 2% for 50 bond lengths, and 1% high and 13% for 53 coordination numbers. No formation energy or thermal conductivity was compared.", "properties": {"density": {"bar": "met", "least_change_taken_as_resolved": "12%"}, "Young's modulus": {"bar": "missed, with an error in a change of 21% (23% among films), against a bar of 11% and 64% for predicting no change", "least_change_taken_as_resolved": "26%"}, "refractive index": {"bar": "missed, with an error in a change of 4.1% among films, against a bar of 3.5% and 19% for predicting no change", "least_change_taken_as_resolved": "7%"}, "dielectric constant κ": {"bar": "missed, with an error in a change of 37% (45% among films), against a bar of 15% and 90% for predicting no change", "least_change_taken_as_resolved": "57%"}, "Tauc gap": {"bar": "missed, with an error in a change of 23%, against a bar of 9% and 39% for predicting no change", "least_change_taken_as_resolved": "26%"}, "mean bond length": {"bar": "missed, with an error in a change of 2.7% among films, against a bar of 2% and 22% for predicting no change", "least_change_taken_as_resolved": "4%"}, "mean coordination number": {"bar": "missed, with an error in a change of 13% (15% among films), against a bar of 10% and 69% for predicting no change", "least_change_taken_as_resolved": "17%"}}}, "atoms_in_the_cell": {"Nb": 20, "O": 70, "Ta": 4, "Te": 4, "Zn": 2}, "density_g_per_cm3": 5.2, "youngs_modulus_gpa": 68.048, "mean_coordination": 5.367, "mean_bond_length_angstrom": 1.961, "formation_energy_ev_per_atom": -2.613, "bulk_modulus_gpa": 44.456, "shear_modulus_gpa": 27.331, "failures": [], "structure_from_the_learned_potential": {"cubic_cell_side_angstrom": 11.288, "positions_angstrom": {"Nb": [[6.069, 3.832, 5.192], [0.125, 9.908, 0.029], [9.736, 1.174, 5.59], [5.524, 0.188, 10.054], [5.72, 7.245, 5.128], [5.062, 7.767, 0.979], [3.346, 8.898, 8.712], [10.77, 6.782, 3.399], [4.123, 3.386, 11.019], [6.378, 4.85, 2.133], [6.189, 0.406, 6.344], [2.647, 0.114, 0.956], [0.597, 2.765, 9.261], [9.756, 7.288, 6.516], [1.393, 2.992, 1.589], [0.34, 7.282, 9.507], [4.951, 10.462, 3.377], [6.899, 8.583, 8.162], [2.967, 5.277, 2.972], [8.798, 3.713, 7.847]], "O": [[7.176, 7.286, 9.596], [5.258, 2.279, 5.637], [1.889, 3.657, 3.277], [0.077, 7.732, 7.641], [4.388, 11.013, 0.233], [1.799, 8.568, 9.824], [8.541, 1.769, 1.914], [10.997, 10.941, 5.237], [9.829, 10.739, 0.652], [5.524, 3.63, 0.989], [9.832, 6.537, 9.588], [10.837, 10.123, 9.392], [1.28, 5.788, 9.63], [7.277, 3.687, 3.72], [5.305, 2.029, 10.275], [10.013, 2.698, 6.553], [3.056, 2.0, 0.739], [6.35, 0.07, 2.588], [3.933, 10.588, 9.07], [6.158, 6.13, 0.739], [2.646, 6.125, 4.669], [3.397, 0.053, 2.873], [0.988, 6.175, 2.606], [1.475, 9.856, 1.483], [6.881, 8.516, 1.436], [4.341, 8.204, 10.697], [9.254, 7.144, 2.209], [6.865, 7.346, 6.508], [10.8, 3.517, 1.698], [6.909, 10.087, 6.816], [4.851, 10.948, 5.248], [5.669, 0.857, 8.042], [9.037, 7.665, 4.748], [6.646, 9.994, 9.365], [1.955, 3.642, 7.643], [6.605, 6.484, 3.446], [6.364, 8.9, 4.159], [7.933, 4.63, 9.343], [4.118, 4.668, 9.744], [9.987, 0.056, 7.372], [3.841, 6.612, 1.96], [8.82, 8.446, 7.663], [10.584, 3.929, 8.732], [1.556, 11.203, 10.739], [7.37, 3.803, 6.567], [4.083, 8.033, 5.42], [2.728, 6.913, 7.503], [0.954, 3.347, 10.906], [4.431, 9.031, 2.285], [2.873, 4.371, 1.086], [7.877, 0.993, 5.534], [8.418, 2.01, 8.532], [10.664, 1.43, 9.811], [5.007, 8.233, 8.076], [9.926, 5.018, 3.773], [2.192, 9.399, 7.251], [5.233, 5.415, 5.725], [4.739, 4.456, 3.392], [1.241, 1.138, 7.775], [7.102, 0.234, 11.258], [8.136, 4.471, 1.556], [0.254, 7.066, 5.264], [2.83, 2.225, 9.521], [9.981, 2.074, 3.978], [9.348, 5.595, 6.929], [8.588, 10.021, 2.904], [11.059, 8.102, 11.268], [11.014, 8.77, 3.213], [1.103, 1.199, 1.882], [1.934, 9.202, 4.697]], "Ta": [[8.086, 0.074, 1.55], [2.172, 7.596, 5.833], [7.924, 8.264, 3.029], [9.327, 3.51, 2.802]], "Te": [[8.271, 6.08, 10.527], [2.938, 1.986, 7.657], [0.751, 10.256, 3.692], [9.331, 0.241, 9.132]], "Zn": [[0.59, 10.466, 7.66], [2.813, 5.29, 8.506]]}}, "structure_relaxed_by_dft": {"cubic_cell_side_angstrom": 11.152, "positions_angstrom": {"Nb": [[5.899, 3.771, 5.117], [0.076, 9.696, 0.023], [9.574, 1.159, 5.574], [5.464, 0.236, 9.934], [5.588, 7.16, 5.159], [5.214, 7.736, 0.931], [3.373, 8.772, 8.582], [10.656, 6.645, 3.27], [4.015, 3.377, 10.816], [6.25, 4.884, 2.112], [6.077, 0.395, 6.229], [2.588, 0.112, 0.944], [0.561, 2.76, 9.098], [9.68, 7.137, 6.435], [1.329, 2.987, 1.57], [0.401, 7.133, 9.301], [4.771, 10.227, 3.413], [6.923, 8.501, 8.079], [2.967, 5.226, 2.897], [8.54, 3.705, 7.872]], "O": [[7.281, 7.407, 9.64], [5.064, 2.235, 5.542], [1.959, 3.615, 3.271], [0.238, 7.682, 7.38], [4.328, 10.875, 0.242], [1.863, 8.378, 9.7], [8.401, 1.664, 1.982], [10.899, 10.734, 5.353], [9.639, 10.48, 0.698], [5.393, 3.748, 0.923], [9.748, 6.531, 9.243], [10.696, 9.922, 9.269], [1.254, 5.582, 9.359], [7.196, 3.69, 3.692], [5.294, 2.071, 10.172], [9.76, 2.664, 6.565], [3.031, 2.0, 0.775], [6.162, 0.021, 2.666], [3.893, 10.49, 8.932], [6.475, 6.191, 0.632], [2.701, 6.221, 4.48], [3.236, 11.127, 2.873], [1.039, 6.097, 2.448], [1.393, 9.71, 1.512], [6.906, 8.684, 1.448], [4.408, 8.145, 10.547], [9.099, 7.055, 2.15], [6.855, 7.225, 6.456], [10.622, 3.499, 1.635], [6.826, 9.951, 6.672], [4.647, 10.796, 5.247], [5.617, 0.911, 7.92], [8.94, 7.556, 4.695], [6.656, 9.994, 9.182], [1.932, 3.51, 7.404], [6.55, 6.46, 3.46], [6.272, 8.809, 4.165], [7.748, 4.73, 9.331], [4.061, 4.639, 9.528], [9.635, 0.075, 7.35], [4.327, 6.236, 1.867], [8.814, 8.405, 7.512], [10.347, 3.892, 8.716], [1.531, 10.983, 10.596], [7.15, 3.737, 6.57], [4.022, 8.088, 5.412], [2.767, 6.83, 7.374], [1.004, 3.279, 10.743], [4.321, 8.767, 2.278], [2.763, 4.399, 1.026], [7.715, 1.054, 5.394], [8.226, 2.028, 8.645], [10.563, 1.391, 9.721], [5.041, 8.094, 7.992], [9.819, 4.947, 3.727], [2.214, 9.31, 7.124], [5.081, 5.363, 5.721], [4.701, 4.305, 3.422], [1.135, 1.079, 7.669], [6.969, 0.223, 0.03], [8.013, 4.377, 1.507], [0.267, 6.888, 5.13], [2.826, 2.154, 9.327], [9.946, 2.035, 3.967], [9.222, 5.45, 6.811], [8.53, 9.978, 3.123], [10.959, 7.865, 11.103], [10.837, 8.638, 3.187], [1.017, 1.196, 1.826], [1.887, 9.148, 4.56]], "Ta": [[7.907, 11.114, 1.634], [2.068, 7.609, 5.795], [7.874, 8.203, 3.123], [9.148, 3.424, 2.778]], "Te": [[8.331, 6.107, 10.509], [2.865, 1.819, 7.479], [0.636, 10.176, 3.63], [9.154, 0.261, 9.149]], "Zn": [[0.45, 10.293, 7.427], [2.81, 5.132, 8.198]]}}, "run_times": ["melt and quench on the learned potential PET-MAD-S 1.6 (with VASP's single points, to correct its pressure), 6 runs (100 to 102 atoms): 6,526 to 7,061 s each on 4 vCPUs (AMD EPYC).", "r²SCAN+rVV10 relaxation in VASP, 6 runs (100 to 102 atoms): 857 to 3,128 s each on 16 vCPUs (AMD EPYC, Intel Xeon).", "r²SCAN response to a field in VASP, 4 runs (100 to 102 atoms): 2,947 to 4,434 s each on 16 vCPUs (AMD EPYC, Intel Xeon).", "r²SCAN response to a field in VASP (again, by damped steps, as the Born charges had missed their sum rule) (100 atoms): 4,936 s on 16 vCPUs (AMD EPYC).", "r²SCAN+rVV10 force constants in VASP, 4 runs (100 to 102 atoms): 1,043 to 2,090 s each on 16 vCPUs (AMD EPYC).", "r²SCAN+rVV10 elastic constants in VASP, 6 runs (100 to 102 atoms): 1,765 to 3,091 s each on 16 vCPUs (AMD EPYC).", "HSE06 levels in VASP, 4 runs (100 to 102 atoms): 281 to 408 s each on 16 vCPUs (AMD EPYC).", "r²SCAN optical spectrum in VASP, 4 runs (100 to 102 atoms): 647 to 1,638 s each on 16 vCPUs (AMD EPYC, Intel Xeon)."]}